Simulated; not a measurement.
{"formula": "Y2Cr4Ga3C3", "space_group": "C2/c", "property": "electric field gradients and quadrupole couplings", "method": {"name": "r²SCAN", "program": "dft", "known_error": "In our tests on 74 crystals, none a known magnet or with a U, 83 quadrupole couplings lay typically 10% from the measured ones, but small ones can be far off, and in four salts with nearly degenerate d orbitals Fe's Mössbauer splittings were mostly 1.6 to 3 times too large."}, "notes": ["The gradients are for atoms at rest. Vzz is the tensor's principal value of largest size. A coupling is the size of eQVzz/h, for the isotope's tabulated quadrupole moment Q (Stone, IAEA, INDC(NDS)-0833, 2021). A site's number counts its element's sites in the structure's order.", "The gradients are those of the magnetic state, whose order, uneven filling of the orbitals or slight distortion can give a site a gradient or an asymmetry that the structure's symmetry forbids. Where it makes a site's atoms differ, the largest is given. An NQR line leaves out the hyperfine field of that order, which would split it.", "The remaining notes are on the crystal's structure and ground state.", "r²SCAN can give a metal moments that are too large, or that the real one lacks, and can choose the wrong order."], "caution": "Some of these results are doubtful; see the notes after them.", "structure": {"cell": {"a": 9.259, "b": 5.351, "c": 13.498, "beta": 103.08}, "sites": [["Y", "8f", 0.0401, 0.0792, 0.8818], ["Cr", "8f", 0.1078, 0.4052, 0.0739], ["Cr", "8f", 0.2314, 0.4226, 0.4263], ["Ga", "4e", 0, 0.4293, 0.25], ["Ga", "8f", 0.2457, 0.1629, 0.2509], ["C", "4c", 0.25, 0.25, 0], ["C", "8f", 0.0897, 0.2694, 0.4999]], "relaxed_in": "r²SCAN", "starting_structure": "a calculated one from the Open Quantum Materials Database"}, "values": {"sites": {"Y": {"Vzz_1e21_V_per_m2": -2.57, "asymmetry": 0.99}, "Cr1": {"Vzz_1e21_V_per_m2": -2.46, "asymmetry": 0.79, "isotope": "53Cr", "quadrupole_coupling_size_MHz": 8.93, "highest_NQR_line_MHz": 4.91}, "Cr2": {"Vzz_1e21_V_per_m2": -2.43, "asymmetry": 0.79, "isotope": "53Cr", "quadrupole_coupling_size_MHz": 8.81, "highest_NQR_line_MHz": 4.84}, "Ga1": {"Vzz_1e21_V_per_m2": -7.55, "asymmetry": 0.51, "Vzz_axis": "at 88° to its shortest bond (to Ga)", "isotope": "69Ga", "quadrupole_coupling_size_MHz": 31.2, "highest_NQR_line_MHz": 16.3}, "Ga2": {"Vzz_1e21_V_per_m2": -8.18, "asymmetry": 0.44, "Vzz_axis": "at 89° to its shortest bond (to Ga)", "isotope": "69Ga", "quadrupole_coupling_size_MHz": 33.8, "highest_NQR_line_MHz": 17.4}, "C1": {"Vzz_1e21_V_per_m2": 0.52, "asymmetry": 0.05}, "C2": {"Vzz_1e21_V_per_m2": 0.43, "asymmetry": 0.81}}}, "ground_state": {"method": "r²SCAN", "program": "dft", "energy_above_hull_meV_per_atom": 0, "magnetic_order": "antiferromagnetic"}, "notes_on_the_results": {"notes": ["By Löwdin's projections, Ga1's p orbital along the axis of Vzz holds 0.97 electrons, and the two across it 0.74 each on average; Ga2's p orbital along the axis of Vzz holds 0.98 electrons, and the two across it 0.74 each on average. These counts move charge from anions to cations, so they compare only between sites with like neighbours, and to about 0.03 electron. In our tests such counts followed large changes of a gradient, but not always those of about 10%.", "At Y, Cr1, Cr2, C1 and C2, a coarser mesh of k-points may change the gradient by up to a quarter, or by 0.04 × 10²¹ V/m² where it is small.", "Where the asymmetry is near 1, Vzz's sign and axis say little."]}, "run_times": {"this_property": ["r²SCAN single point with electric field gradients, 2 runs (24 atoms, spin-polarised): 3.5 min (300 k-points) and 5.6 min (576 k-points) on 16 vCPUs.", "r²SCAN single point (24 atoms, 300 k-points, spin-polarised): 2.7 min on 16 vCPUs (AMD EPYC).", "Together these used 3.1 vCPU-hours."]}}